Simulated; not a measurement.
{"formula": "Ca2ErUO6", "space_group": "R3", "property": "refractive index and optical absorption", "method": {"name": "r²SCAN+U by independent particles, moved to HSE06's gap, without excitons, local fields, phonons or spin–orbit coupling", "program": "our DFT code", "known_error": "We have no test on magnets or with 4f electrons held in the core, and in our tests on 54 other crystals with direct gaps over 1.2 eV, it missed the refractive index measured below the gap by 3% on average."}, "notes": ["Spin–orbit coupling, which is left out, splits a partly filled f shell, and may change the gap and this spectrum markedly.", "The onsets share the error of HSE06's gap. We have no test on such magnets, and in our tests on four magnetic dioxides of actinides HSE06 missed the measured gap by 0.3 eV on average.", "Coordinates of k are in the reciprocal axes of the conventional cell.", "The remaining notes are on the crystal's structure and ground state.", "Er is calculated as trivalent, with its 4f electrons held in the core, so their moment and levels are left out. Its PAW file is pslibrary's, regenerated with an added f projector that was set by agreement with VASP.", "The ground state's moments on uranium are the spins alone, without the orbital moments that spin–orbit coupling brings. The real moments on uranium, and their order, may be quite different, or they may vanish.", "The ground state's band edges weren't searched for again with spin–orbit coupling, so its gap with that may be too wide. VASP's runs for spin–orbit coupling didn't start from the ground state's filling of the orbitals, and with a U they may have ended in others.", "In our tests on UO₂, CeO₂ and CeF₃, the gap in r²SCAN+U was about 1 to 3 eV too narrow (against the measured gaps in Chen and Kaltsoyannis, J. Phys. Chem. C 126, 11426, 2022; Lukens et al., Chemical Science, 2023; and Itoh et al., Journal of Luminescence, 2009).", "With spin–orbit coupling a gap in r²SCAN+U is usually too narrow, so it needn't be nearer the real one than the gap without.", "The ground state's values with spin–orbit coupling are our DFT code's without it, plus the changes that VASP finds in r²SCAN+U, since our DFT code can't add it with our PAW files that hold 4f electrons in the core.", "r²SCAN+U can choose the wrong magnetic order, or give one to a crystal that really has none."], "caution": "The crystal's structure or ground state is in some doubt; see the notes after the results.", "values": {"refractive_index_at_long_wavelengths": 1.93, "electronic_permittivity": 3.72, "refractive_index_at_589_nm": 1.96, "refractive_index_at_589_nm_by_polarisation": {"across c": 1.97, "along c": 1.95}, "birefringence_at_long_wavelengths": 0.016, "birefringence_at_589_nm": 0.016, "abbe_number": 37, "onset_of_direct_absorption_at_1_per_μm_eV": 4.29, "onset_above_band_gap_eV": 0.23, "onset_of_direct_absorption_at_10_per_μm_eV": 5.7, "direct_absorption_at_589_nm_per_μm": 0, "efficiency_of_an_ideal_solar_cell_0.5_μm_thick_by_direct_absorption_percent": 0.0}, "structure": {"cell": {"a": 5.808, "c": 14.891}, "sites": [["Ca", "3a", 0, 0, 0], ["Ca", "3a", 0, 0, 0.4968], ["Er", "3a", 0, 0, 0.219], ["U", "3a", 0, 0, 0.7154], ["O", "9b", 0.0592, 0.3499, 0.7855], ["O", "9b", 0.0642, 0.7006, 0.2886]], "relaxed_in": "r²SCAN+U (U = 1 eV on uranium)", "starting_structure": "a calculated one from the Alexandria database"}, "ground_state": {"method": "r²SCAN+U", "program": "our DFT code", "energy_above_hull_meV_per_atom": 1, "magnetic_order_without_4f_moments": "ferromagnetic", "kind_of_order_is_decided_in_this_method": false}, "notes_on_the_results": {"notes": ["Every transition is moved up by 1.29 eV, which makes the least direct gap 4.06 eV, as in HSE06. That is also its band gap.", "The transition across r²SCAN+U's least direct gap, at a point near k = (0, 0, 1.19), is forbidden or nearly so: its Kane energy 2|p|²/m is under 0.01 eV. The first transition at that point whose mean Kane energy is 1 eV or more lies 2.75 eV higher.", "The polarisations' onsets lie close together: their spread, from where one reaches 1 per μm to where all do, is 0.05 eV.", "Up to 11 eV, the mean ε₂, smoothed by 0.1 eV, has peaks of 3.8 at 6.3 eV and 4.9 at 8.7 eV.", "In a magnet one shift for all transitions is crude, and those within an ion's own shell, which colour many such crystals, are missing. With uranium, spin–orbit coupling could lower the edge by anything from almost nothing to about 1.2 eV, and no value from this spectrum is corrected for that. If p, d or f levels of uranium form a band edge, spin–orbit coupling mixes them, which can brighten a weak or forbidden transition, though not one that parity forbids. The 4f electrons of Er are held in the core, so every transition from or to them is missing, and the real crystal can absorb light below these onsets. r²SCAN+U misplaces the f levels of uranium, so the transitions from or to them are unreliable.", "The remaining notes are on the crystal's structure and ground state.", "The magnetic order is undecided, since the lowest states are too close to rank with confidence.", "The gap depends on the order: in r²SCAN+U and on the same k-points, another state, with opposed spins and no net moment, has a gap that is 0.09 eV wider."]}, "run_times": {"this_property": ["Our DFT code, HSE06 single point with band energies, 2 runs (10 atoms, 4×4×4 k-mesh, bands at 4 k-points, spin-polarised): 78 s to 1.9 min each on 16 vCPUs (Intel Xeon).", "Our DFT code, PBEsol+U single point, 2 runs (10 atoms, 16 k-points, spin-polarised): 10 to 12 s each on 4 vCPUs (Intel Xeon).", "Our DFT code, PBEsol+U search for the lowest filling of the orbitals (10 atoms, 16 k-points, spin-polarised, light settings): 14 s on 4 vCPUs (Intel Xeon).", "Our DFT code, r²SCAN+U single point with independent-particle optics, 2 runs (10 atoms, 392 k-points, spin-polarised): 37 s (1 k-point for the optics, 44 empty bands) and 3.0 min (59 empty bands, k·p interpolation between the k-points) on 16 vCPUs (Intel Xeon).", "Together these used 1.8 vCPU-hours."]}}